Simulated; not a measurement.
{"formula": "Ag2NbVS4", "space_group": "P-6m2", "property": "Bader charges", "method": {"name": "r²SCAN, with Bader's analysis of the density", "program": "our DFT code", "known_error": "In our tests on over 100 crystals, our DFT code's and VASP's mean charges of an element differed by 0.01 e in the median, and by about 0.3 e at most, in perchlorates, where our DFT code's match a calculation with all the electrons."}, "notes": ["A Bader charge is not an oxidation state: in a salt it's usually smaller, and in an alloy it also counts how the atoms share the space.", "Our own script averages the atoms' charges, and gives any maximum of the density on a bond between two like atoms of a non-metal or metalloid to those atoms.", "Electrons between the atoms, as in an electride, count as an atom's unless the density has a maximum there.", "The remaining notes are on the crystal's structure and ground state.", "r²SCAN can give a metal moments that are too large, or that the real one lacks, and can choose the wrong order."], "caution": "The crystal's structure or ground state is in some doubt; see the notes after the results.", "structure": {"cell": {"a": 3.314, "c": 15.515}, "sites": [["Ag", "2g", 0, 0, 0.2546], ["Nb", "1c", "1/3", "2/3", 0], ["V", "1f", "2/3", "1/3", 0.5], ["S", "2g", 0, 0, 0.1004], ["S", "2g", 0, 0, 0.4083]], "relaxed_in": "r²SCAN", "starting_structure": "a calculated one from the Open Quantum Materials Database"}, "values": {"mean_charges_e": {"Ag": 0.31, "Nb": 1.53, "V": 1.46, "S": -0.9}, "mean_basin_volumes_Å3": {"Ag": 22.0, "Nb": 13.0, "V": 9.5, "S": 20.3}}, "ground_state": {"method": "r²SCAN", "program": "our DFT code", "energy_above_hull_meV_per_atom": 16, "magnetic_order": "antiferromagnetic"}, "notes_on_the_results": {"notes": ["The remaining notes are on the crystal's structure and ground state.", "In its magnetic order, a distortion strains the crystal by up to 0.3% and shifts atoms by up to 0.05 Å, which is averaged out in the structure that is given.", "The ground state's bands, in r²SCAN, touch or overlap only slightly, and that functional can close a real gap."]}, "run_times": {"this_property": ["Our DFT code, r²SCAN single point with Bader charges (16 atoms, 512 k-points, spin-polarised): 2.6 min on 16 vCPUs (AMD EPYC)."]}}